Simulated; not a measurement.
{"formula": "Sc2AsP", "space_group": "P6_3/mmc", "property": "optical response and colour of a metal", "method": {"name": "r²SCAN", "program": "dft", "known_error": "In our tests on 21 metals, its reflectance near 633 nm missed the measured one by 4 percentage points in the median, but by 19 to 28 in copper, TiN and AuAl₂, and in an earlier test by 38 in VN."}, "notes": ["The spectrum is that of independent particles, without local fields or spin–orbit coupling. The free electrons' damping isn't calculated, but taken as 0.1 eV. The transitions between bands are smeared by 0.1 eV, and their lifetimes, which would smooth peaks and dips, are left out.", "A reflectance is a flat surface's at normal incidence, and the colour is that of its mirror reflection in daylight. They and ε are means over polarisations. The film is free-standing and has that mean ε, and the sunlight is AM1.5G. The sphere is far smaller than the wavelength, and a value for a range is a mean over photon energy. The dip is the lowest clear local minimum from 390 to 750 nm, and its place is only rough.", "The lowest plasmon is taken as the first energy at which ε₁ rises through zero with an ε₂ under 2, or under 5 if that zero is sharp. The strongest peak of energy loss can lie far higher. Over 8 eV ε₁ often grazes zero, so the plasmon can be many eV wide, and another zero could have counted. Its energy hasn't been tested against measurement."], "caution": "The crystal's structure or ground state is in some doubt; see the notes after the results.", "values": {"unscreened_plasma_energy_of_free_electrons_eV": 2.36, "least_unscreened_plasma_energy_over_polarisations_eV": 2.08, "polarisation_of_plasmon_and_onset": "across c", "lowest_plasmon_eV": 17.42, "interband_onset_eV": null, "reflectance_percent": {"450 nm": 42, "550 nm": 40, "633 nm": 40, "650 nm": 40}, "permittivity_at_633_nm": {"ε1": 9.5, "ε2": 13}, "dip_in_reflectance": {"wavelength_nm": 600, "reflectance_percent": 39}, "interband_ε2": {"0.5 eV": 4.9, "0.75 eV": 3.3, "1 eV": 13, "1.25 eV": 12, "1.5 eV": 12, "2 eV": 12, "3 eV": 14, "5 eV": 8.3}, "colour_CIELAB": {"L*": 69, "a*": 0, "b*": -3, "C*": 3}, "sunlight_absorbed_by_an_opaque_piece_percent": 59, "daylight_through_a_10_nm_film_percent": 33, "width_of_hyperbolic_range_eV": 0.0, "absorption_of_a_small_sphere_in_water_um2_per_um3": {"400 to 700 nm": 11, "700 to 1350 nm": 4.5}, "mean_interband_ε2_from_800_to_2500_nm": 9.1}, "structure": {"cell": {"a": 3.804, "c": 12.723}, "sites": [["Sc", "4f", "1/3", "2/3", 0.6184], ["As", "2c", "1/3", "2/3", 0.25], ["P", "2a", 0, 0, 0]], "relaxed_in": "r²SCAN", "starting_structure": "a calculated one from the Alexandria database"}, "ground_state": {"method": "r²SCAN", "program": "dft", "energy_above_hull_meV_per_atom": 37, "magnetic_order": "none"}, "notes_on_the_results": {"notes": ["The free electrons' plasma energy is 2.36 eV (2.5 across c and 2.1 along c). The plasmon is given for light polarised across c, where the crystal conducts best. That polarisation's ε₁ first rises through zero at 0.56 eV, but with an ε₂ of 10 that is too damped to count as a plasmon. The lowest zero that is sharp, or has little loss, is the plasmon at 17.42 eV. By axis, the lowest plasmons are: none under 8 eV (a zero at 0.56 eV is too damped) across c and 0.49 eV along c.", "Up to 8 eV, the mean ε₂ of the transitions between bands has a local peak of 14 at 3.0 eV. For light polarised across c, the ε₂ of the transitions between bands is already over 1 at 0.3 eV, the lowest energy that is looked at, so no onset is given. A clear window, in which it stays under 1 just above the plasmon, is looked for only where the plasmon lies under 5 eV.", "At 633 nm, by axis, ε is 7.0 + 9.9i across c and 15 + 18i along c. Depending on the polarisation, it reflects 36% across c and 47% along c, a contrast of 11 points.", "The absorption of a small sphere of it in water has no strong, clear peak between 0.5 and 5 eV, but rises to 53 μm² per μm³ by 5 eV. The sphere's plasmon needs ε₁ near −3.5 and a small ε₂.", "From 4.57 eV to 5.37 eV, ε₁ is negative for one polarisation and positive for another, and that is the widest of several such stretches. But to count as hyperbolic it has to be larger in size than ε₂ in both, and no such range is 0.05 eV wide. Within that stretch it comes nearest at 5.01 eV, where ε is 1.1 + 8.4i across c and −1.0 + 8.1i along c.", "The remaining notes are on the crystal's structure and ground state.", "Another structure of this formula, one from Alexandria in space group R-3m, lies 34 meV per atom below the crystal."]}, "run_times": {"this_property": ["r²SCAN single point with independent-particle optics (8 atoms, 576 k-points, 110 bands, k·p interpolation between the k-points): 76 s on 4 vCPUs (Intel Xeon)."]}}